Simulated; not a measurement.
{"formula": "In6WO12", "space_group": "R-3", "property": "point defect", "of": {"defect": "W on In's site"}, "method": {"name": "HSE06 supercell at one k-point, with the atoms relaxed from where r²SCAN left them after a search in PBEsol, and corrected for its size, with r²SCAN's changes of energy in a larger supercell of 152 atoms", "program": "VASP 6.6.1, with our DFT code for the band gap and the permittivities, and pydefect 0.10.1 for the correction", "known_error": "This sort of defect wasn't checked systematically, but donors' levels deeper than 0.1 eV were 0.3 eV from measured ones on average, and anion vacancies' 0.5 eV; those tests had no larger supercell and no relaxation in the hybrid."}, "notes": ["Charges from +3 to +1 were calculated, in a supercell of 76 atoms whose images lie 9.5 Å apart. There, at one mean-value k-point, away from Γ, VASP relaxed 22 defect structures with PBEsol, and then, with r²SCAN, the best at each charge that the defect held. A relaxation stops, often at its first step in the second functional, once it is predicted to gain under 4 meV more in the first or 8 meV in the second, and that gain is counted. One that runs out of steps may have up to 50 meV left. The size correction (after Kumagai and Oba) uses a static permittivity of 18 to 45 by axis.", "Where W has a partly filled d or f shell, its levels are less sure, since its starting structures and spins come from semilocal functionals, and a hybrid too can misplace such a shell.", "Each charge's spin was chosen at a k-point that splits degenerate levels, and in PBEsol unless another came close there, so a higher one may be the true one. Only the nearest neighbours are listed, so longer bonds may be left out.", "In such a compound of W, HSE06's gap may be too wide as well as too narrow, and the levels' depths err with it.", "The remaining notes are on the crystal's structure and ground state.", "The gap in r²SCAN is typically 20 to 30% too narrow, by our tests."], "caution": "Some of these results are doubtful; see the notes after them.", "structure": {"cell": {"a": 9.517, "c": 8.951}, "sites": [["In", "18f", 0.0331, 0.2492, 0.6442], ["W", "3a", 0, 0, 0], ["O", "18f", 0.0167, 0.1766, 0.8813], ["O", "18f", 0.0193, 0.2186, 0.3945]], "relaxed_in": "r²SCAN", "starting_structure": "a measured one from the Crystallography Open Database"}, "values": {"host_band_gap_eV": 3.76, "stable_charges": [3, 2, 1, 0], "further_charges_may_be_stable": true, "transition_levels": [{"charges": "+3/+2", "above_valence_band_eV": 2.94, "below_conduction_band_eV": 0.82}, {"charges": "+2/+1", "above_valence_band_eV": null, "below_conduction_band_eV": null}, {"charges": "+1/0", "above_valence_band_eV": null, "below_conduction_band_eV": null}], "capture_of_a_carrier": {"charge_before": 2, "captures": "hole", "zero_phonon_line_eV": 2.94, "relaxation_energy_eV": 1.06, "mean_phonon_energy_meV": 65, "huang_rhys_factor": null, "classical_barrier_to_nonradiative_capture_eV": 0.82, "emission_peak_if_radiative_eV": 1.87, "emission_width_at_300_K_eV": 0.67}}, "ground_state": {"method": "r²SCAN", "program": "our DFT code", "energy_above_hull_meV_per_atom": 7, "magnetic_order": "none"}, "notes_on_the_results": {"notes": ["VASP then relaxed the perfect cell and four of the defect's structures in HSE06, on the same lattice. The perfect cell's atoms moved by up to 0.02 Å, which gained 0.05 eV, and the defect's structures were given the same moves beforehand. The valence-band top is the perfect cell's highest level, moved by r²SCAN's step from its k-point to the true top. The gap of 3.76 eV is HSE06's by our DFT code on r²SCAN's structure, plus the 0.06 eV by which relaxing widened it at the cell's k-point. These values leave out spin–orbit coupling, which hardly changes the ground state's gap.", "A carrier that is widely spread in r²SCAN isn't shown to be localised in the hybrid. In so small a cell its exchange with itself and the size correction then make its level too deep, so that isn't settled.", "With r²SCAN, VASP also relaxed the states that are stable or nearly so in a larger supercell, of 152 atoms whose images lie 12.5 Å apart, and corrected them likewise. That changed their energies by −0.01 eV at +3, −0.04 eV at +2 and −0.06 eV at +1. HSE06 wasn't run in that cell, and its energies at those charges are given the same changes.", "As the Fermi level rises through the gap, the defect's charge goes from +3 to +2, then +1, then 0. (+3/+2) lies 2.94 eV above the valence-band top and 0.82 eV below the conduction-band bottom. (+2/+1) isn't settled, and came out 3.47 eV above the valence-band top and 0.29 eV below the conduction-band bottom. (+1/0) isn't settled: at a charge of 0, a further electron may well be held like the one before it, but this method can't show by how much. It isn't known whether the defect can turn negative.", "Counting from the valence-band top, the study from r²SCAN's energies, in HSE06's gap of 3.70 eV on r²SCAN's structure, has (+3/+2) at 2.88 eV; (+2/+1) not settled; (+1/0) not settled. That study's energy at a charge of +2 isn't plain r²SCAN's, whose self-interaction tends to spread a carrier. The trapped electron's energy is taken from its orbital, as calculated in the same structure without that carrier. Not all of that study's levels are settled.", "At a charge of +3, it has 6 O at 1.85 to 2.12 Å, where In had 6 O at 2.07 to 2.30 Å. At a charge of +2, with one unpaired electron and 86% of the atoms' spin on one W, it has 7 O at 1.91 to 2.33 Å, where In had 6 O at 2.07 to 2.30 Å. At a charge of +1, with two unpaired electrons and 86% of the atoms' spin on one W, it has 7 O at 2.03 to 2.26 Å, where In had 6 O at 2.07 to 2.30 Å.", "The defect's own relaxation in HSE06 gained 0.08 eV at +3, 0.02 eV at +2 and 0.05 eV at +1. With self-interaction taken out, the study in r²SCAN traps an electron 0.82 eV from the conduction-band bottom, at a charge of +2. Methods can differ by half an eV or more on such a carrier, even on one structure.", "At a charge of +2 the defect can capture a hole from the valence-band top, which frees 2.94 eV. The atoms then move, by 5.1 amu^½ Å in mass-weighted distance, and give 1.06 eV to phonons, so the emission peaks at 1.87 eV. Of that relaxation, 0.34 eV is the correction for the cell's size, mostly for the ions' polarisation beyond it. The motion and its forces are only those within the cell. By the forces that set off that motion, the phonons' mean energy is 65 meV, and so the Huang–Rhys factor is 16. That makes the band 0.62 eV wide at half its height in the cold, and 0.67 eV at 300 K. The two states' parabolas cross 0.82 eV up, which is the classical barrier to capture without light. Any error in HSE06's gap passes into these energies. Stiff modes rule the phonons' mean energy, and far softer ones the atoms' motion, so that Huang–Rhys factor can't be trusted. In our one test, HSE06 put the emission of C in GaN 0.6 eV too low."]}, "run_times": {"this_property": ["Our DFT code, r²SCAN single point (19 atoms, 54 k-points): 5 s on 4 vCPUs (Intel Xeon 6975P-C).", "Our DFT code, HSE06 single point with band energies (19 atoms, 54 k-points, bands at 2 k-points): 58 s on 16 vCPUs (AMD EPYC).", "Our DFT code, r²SCAN single point with band energies (19 atoms, 100 k-points, bands at 4 k-points): 14 s on 4 vCPUs (Intel Xeon Platinum 8488C).", "Our DFT code, r²SCAN DFPT Γ-point phonons, permittivity and Born charges with their ground state (19 atoms, 81 k-points, further k-points of its own for the field's response): 52 s on 16 vCPUs (AMD EPYC).", "pydefect, finite-size charge corrections, 47 runs: 2 to 7 s each on 4 vCPUs, summing to 2.5 min.", "Its runs, timed or not, include those on the perfect crystal, and the semilocal search for the defect's structures."]}}